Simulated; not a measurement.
{"formula": "MnZn6", "space_group": "R-3m", "property": "magnetic ground state among collinear orders", "method": {"name": "r²SCAN", "program": "dft", "known_error": "On metals of V to Ni other than oxides and halides in our tests, it told rightly whether a magnet has a net moment or is an antiferromagnet in 82 of 96, made strong magnets' net moments 14% too large on average, and gave moments to 13 of 22 that have no magnetic order. Its competing phases and elements may have used any of our builds. Put on one zero, their energies agreed within 0.13 meV per atom in nine of ten, but about one magnetic run in fifty ended in another state."}, "notes": ["The moments are spins alone, and a site's is that within a sphere whose radius is about 0.4 of its atom's shortest bond.", "A label such as Zn3 counts that element's sites, in the structure's order.", "Plain r²SCAN's moments in the antiferromagnetic metals that we tested were about right where the measured ones are large, but 1 to 2 μB too high where those are about 2 μB or less. Plain r²SCAN also gives moments, small or large, to many metals that have no magnetic order."], "caution": "Some of these results are doubtful; see the notes after them.", "values": {"magnetic_order": "antiferromagnetic", "kind_of_order_is_decided_in_this_method": true, "net_moment_μB_per_formula_unit": 0.0, "site_moments_μB": {"Mn": [3.66, -3.66], "Zn3": [0.03, -0.03]}, "list_of_orders": [{"order": "the ground state's order (spins opposed in none of the Mn–Mn pairs at 4.21 Å, all at 7.20 Å and none at 7.29 Å)", "energy_meV_per_magnetic_atom": -76}, {"order": "parallel spins", "energy_meV_per_magnetic_atom": 0}, {"order": "spins opposed in 2/3 of the Mn–Mn pairs at 4.21 Å, 2/3 at 7.20 Å and 2/3 at 7.29 Å", "energy_meV_per_magnetic_atom": 60}, {"order": "spins opposed in 2/3 of the Mn–Mn pairs at 4.21 Å, 2/3 at 7.20 Å and 1/3 at 7.29 Å", "energy_meV_per_magnetic_atom": 83}]}, "structure": {"cell": {"a": 4.205, "c": 20.365}, "sites": [["Mn", "3a", 0, 0, 0], ["Zn", "6c", 0, 0, 0.1302], ["Zn", "6c", 0, 0, 0.2543], ["Zn", "6c", 0, 0, 0.386]], "relaxed_in": "r²SCAN", "starting_structure": "a calculated one from the Alexandria database"}, "ground_state": {"method": "r²SCAN", "program": "dft", "energy_above_hull_meV_per_atom": 12}, "notes_on_the_results": {"notes": ["By their coarse meshes of k-points, the list's energies can be several meV off.", "Spins are parallel out to 4.21 Å, and opposed in all of the Mn–Mn pairs at 7.21 Å and in none at 7.28 Å. The spins form alternating (001) layers, 6.8 Å apart.", "This is the lowest state found from five collinear starts. The list's distances and energies, per Mn, are from rougher runs with fewer k-points, on the structure relaxed from parallel spins. With the two compared states relaxed and with the full k-points, this state lies 76 meV per Mn below parallel spins. The list leaves out further states, from +91 up."]}}